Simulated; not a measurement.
{"title": "The residual resistivity of NiAl (CsCl type) with S on sites of Al, 2.8 for each 100 of all its sites, which is 6% of its Al sites", "composition, at.%": {"Ni": 50.0, "Al": 47.2, "S": 2.8}, "the perfect crystal": "NiAl (CsCl type), Pm-3m (221)", "series": ["The residual resistivity of NiAl (CsCl type) with S on sites of Al", "The residual resistivity of NiAl (CsCl type) with defects, about 3 for each 100 of all the crystal's sites", "The residual resistivity of aluminides with S on sites of Al, about 3 for each 100 of all the crystal's sites"], "method": "The Kubo–Greenwood formula, summed by our own script on the levels and velocities of plane-wave PAW DFT in VASP 6.6.1, in r²SCAN, PBEsol and LDA, all on structures that PBEsol relaxed at 400 eV on 2×2×2 k-points. Each method has one self-consistent run on each cell, on 8 other inequivalent k-points, at 400 eV, with a Gaussian smearing of 0.1 eV and the PBE PAW datasets Al, S and Ni. These cells have no spin, since PBEsol, begun with parallel moments, had kept none over 0.15 μB by the end of its relaxation, though its iterations can lose weak ones. A periodic cell conducts perfectly by itself, so each one's conductivity, as a mean over directions, was summed with an added scattering rate η of 0.1 to 0.5 eV (a Lorentzian's half width), and fitted to 1/(ρ + aη) + cη. The result is the cells' mean ρ, and the extrapolation is our own. The atoms are at rest, so it leaves out phonons, as well as grain boundaries, surfaces, spin–orbit coupling and localisation beyond the cell.", "structures found by": "Three supercells of different shapes each had 106 Ni and 106 Al sites. In each, 6 random Al atoms were replaced by S. Each cell was shaken and relaxed on the learned potential PET-MAD, and PBEsol then relaxed its atoms and its cell. The disorder is frozen in, and wasn't annealed. We didn't calculate whether the crystal would hold so much, or would hold it in this form, so a real film may instead have other defects, clusters or a second phase.", "our tests": "We compared about 680 of our results with about 3 defects for each 100 sites, in PBEsol, with the dilute limit by another method and program, which they needn't match exactly. In hosts with ample carriers, about 530 defects with no spin gave a median of 0.99 times that limit, with four fifths between 0.78 and 1.22 times, and all between 0.3 and 2.5. Another 70 weak scatterers, whose limit is under 5 µΩ·cm, gave 0.8 to 2.3 times, and 34 that were run with spin 0.2 to 1.9. In semimetals and other hosts with few carriers, 46 gave 0.1 to 3.3 times. That leaves out the cases that we call unresolved and ten whose guests lay in another place, and no larger amount was compared. The functionals share these errors, so their spread is no bound on them.", "lab check": "This method narrowly passed its lab check on crystals. r²SCAN (or PBEsol, for three with moments) was off by a factor of 1.32 on average, where our limit for passing is 1.35, against the measured residual resistivities of 21 crystals with 2 to 26% of vacancies or solutes. It gave 0.6 to 1.3 times the measured value, but 3.5 times for one nitride whose perfect crystal is unstable. It put in the right order all ten pairs that differ only in amount, and whose measured values differ by over 20%. None had interstitials or exchanged atoms, and none was of NiAl, TiN, Ru, Mo, Rh or Ir.", "results": {"r²SCAN": {"the residual resistivity, in µΩ·cm": 22.5, "the same from each cell alone, µΩ·cm": [23.1, 21.6, 22.8], "the same from η of 0.2 to 0.6 eV, µΩ·cm": 23.6, "the same for the perfect crystal, which should give zero, µΩ·cm": 0.3, "states at the Fermi level, per eV and atom": 0.38, "the perfect crystal's states there": 0.38}, "PBEsol": {"the residual resistivity, in µΩ·cm": 22.3, "the same from each cell alone, µΩ·cm": [23.0, 21.4, 22.5], "the same from η of 0.2 to 0.6 eV, µΩ·cm": 23.4, "the same for the perfect crystal, which should give zero, µΩ·cm": 0.3, "states at the Fermi level, per eV and atom": 0.39, "the perfect crystal's states there": 0.39}, "LDA": {"the residual resistivity, in µΩ·cm": 22.2, "the same from each cell alone, µΩ·cm": [23.0, 21.4, 22.3], "the same from η of 0.2 to 0.6 eV, µΩ·cm": 23.3, "the same for the perfect crystal, which should give zero, µΩ·cm": 0.3, "states at the Fermi level, per eV and atom": 0.39, "the perfect crystal's states there": 0.39}}, "the methods' range, as % of their mean": 1, "the resistivity over the number of defects for each 100 of all the sites, µΩ·cm": {"r²SCAN": 8.0, "PBEsol": 7.9, "LDA": 7.8}, "each element's rough share of the states at the Fermi level within the atoms' spheres, in r²SCAN, %": {"Ni": 90, "Al": 8, "S": 2}, "the relaxed cells, in PBEsol": {"density, g/cm³": 6.08, "the perfect crystal's density, g/cm³": 6.1, "swelling over the perfect crystal with as many sites, % by volume (unsure by 0.5 points or more)": 0.7, "the largest principal strain of any cell against the perfect crystal, at equal volumes, % (unsure by up to 2 points)": 0.3, "rms move of the atoms from their sites, Å": 0.05, "shortest and typical distance from an atom of the first element to the nearest of the second, Å": {"S–S": [3.04, 4.38], "S–Al": [2.63, 2.77], "S–Ni": [2.2, 2.3], "Al–Al": [2.77, 2.84], "Al–Ni": [2.42, 2.47], "Ni–Ni": [2.75, 2.84]}}, "the first cell": {"vectors, Å": [[-0.003, -11.478, 5.716], [2.853, -5.735, -11.427], [14.34, 2.879, 2.87]], "atoms, Å": [["Al", 4.26, -10.1, -7.18], ["Al", 4.29, -15.78, -4.28], ["Al", 4.27, -12.9, -4.28], ["Al", 4.29, -12.89, -1.43], ["Al", 4.19, -10.06, -4.28], ["Al", 4.29, -10.06, -1.42], ["Al", 4.3, -10.04, 1.44], ["Al", 4.24, -10.04, 4.29], ["Al", 4.28, -7.18, -4.2], ["Al", 4.3, -7.16, -1.43], ["Al", 4.31, -7.19, 1.44], ["Al", 4.3, -7.18, 4.29], ["Al", 4.28, -4.26, -7.16], ["Al", 4.35, -4.29, -4.26], ["Al", 4.31, -4.32, -1.44], ["Al", 4.29, -4.3, 1.42], ["Al", 7.16, -10.04, -7.19], ["Al", 4.31, -12.9, 1.45], ["Al", 4.3, -1.44, -1.43], ["Al", 4.31, -1.41, 1.43], ["Al", 7.15, -15.8, -4.27], ["Al", 7.2, -12.97, -4.28], ["Al", 7.16, -12.9, -1.42], ["Al", 7.19, -10.04, -1.41], ["Al", 7.17, -10.04, 1.39], ["Al", 7.19, -7.18, -7.18], ["Al", 7.15, -7.18, -1.38], ["Al", 7.16, -7.18, 1.45], ["Al", 7.15, -7.1, 4.31], ["Al", 10.02, -12.9, -4.28], ["Al", 7.09, -4.29, -7.15], ["Al", 7.17, -4.24, -4.29], ["Al", 7.16, -4.31, -1.4], ["Al", 7.17, -4.31, 1.43], ["Al", 10.0, -10.03, -7.12], ["Al", 7.17, -12.9, 1.43], ["Al", 7.17, -1.48, -1.41], ["Al", 7.17, -1.42, 1.43], ["Al", 10.04, -7.23, -7.13], ["Al", 10.03, -15.76, -4.26], ["Al", 10.04, -12.86, -1.43], ["Al", 10.02, -10.04, -4.26], ["Al", 10.02, -10.01, -1.44], ["Al", 10.02, -10.03, 1.45], ["Al", 10.08, -10.03, 4.3], ["Al", 10.12, -7.16, -4.28], ["Al", 10.05, -7.16, -1.41], ["Al", 10.03, -7.18, 1.45], ["Al", 10.04, -7.17, 4.29], ["Al", 12.88, -12.91, -4.29], ["Al", 10.06, -4.28, -4.21], ["Al", 10.04, -4.3, -1.4], ["Al", 10.04, -4.3, 1.44], ["Al", 10.04, -4.3, 4.29], ["Al", 10.02, -1.42, -4.26], ["Al", 10.02, -1.42, -1.41], ["Al", 10.01, -1.41, 1.44], ["Al", 12.89, -7.17, -7.14], ["Al", 10.02, 1.45, 1.44], ["Al", 12.88, -12.9, -1.42], ["Al", 12.9, -10.03, -4.28], ["Al", 12.89, -10.03, -1.41], ["Al", 12.91, -10.05, 1.46], ["Al", 12.92, -10.04, 4.3], ["Al", 12.9, -7.15, -4.29], ["Al", 12.9, -7.17, -1.41], ["Al", 12.9, -7.17, 1.44], ["Al", 12.9, -7.17, 4.29], ["Al", 12.9, -7.16, 7.15], ["Al", 12.92, -4.28, -7.15], ["Al", 12.9, -4.28, -4.27], ["Al", 12.9, -4.29, -1.41], ["Al", 12.91, -4.28, 1.43], ["Al", 12.89, -4.3, 4.28], ["Al", 15.75, -10.04, -4.28], ["Al", 12.89, -1.43, -4.28], ["Al", 12.87, -1.41, -1.4], ["Al", 12.91, -1.43, 1.44], ["Al", 12.9, -1.43, 4.29], ["Al", 12.91, 1.44, 1.44], ["Al", 15.76, -4.29, -7.13], ["Al", 15.76, -12.9, -1.43], ["Al", 15.75, -10.03, -1.42], ["Al", 15.76, -10.04, 1.46], ["Al", 1.42, -12.89, 1.45], ["Al", 15.75, -7.16, -4.28], ["Al", 15.75, -7.17, -1.42], ["Al", 1.42, -10.05, -1.41], ["Al", 1.43, -10.03, 1.43], ["Al", 1.42, -10.04, 4.29], ["Al", 15.73, -4.29, -4.3], ["Al", 15.76, -4.36, -1.41], ["Al", 1.43, -7.17, -1.42], ["Al", 1.43, -7.18, 1.42], ["Al", 4.29, -12.91, -7.14], ["Al", 15.77, -1.42, -4.33], ["Al", 1.43, -4.29, -1.4], ["Al", 1.43, -4.31, 1.43], ["Al", 1.43, -1.44, -1.43], ["Al", 4.28, -7.18, -10.0], ["S", 4.38, -7.15, -6.89], ["S", 6.83, -9.98, -4.38], ["S", 7.16, -10.08, 4.28], ["S", 7.45, -7.01, -4.25], ["S", 9.92, -4.37, -7.05], ["S", 1.5, -4.42, -4.42], ["Ni", 14.32, -2.89, 5.71], ["Ni", 14.34, -8.6, 8.57], ["Ni", 2.85, -14.34, -5.71], ["Ni", 2.85, -14.32, -2.87], ["Ni", 2.83, -11.48, -5.73], ["Ni", 2.83, -11.49, -2.84], ["Ni", 2.86, -11.48, 0.02], ["Ni", 2.86, -11.47, 2.86], ["Ni", 2.82, -8.63, -8.6], ["Ni", 2.87, -8.58, -5.75], ["Ni", 2.84, -8.62, -2.83], ["Ni", 2.87, -8.6, 0.0], ["Ni", 2.85, -8.6, 2.86], ["Ni", 2.84, -5.71, -8.6], ["Ni", 2.86, -5.75, -5.7], ["Ni", 2.81, -5.7, -2.88], ["Ni", 2.87, -5.73, 0.0], ["Ni", 2.88, -5.75, 2.85], ["Ni", 2.84, -2.89, -5.68], ["Ni", 2.88, -2.87, -2.86], ["Ni", 2.88, -2.86, 0.01], ["Ni", 2.86, -0.02, 0.0], ["Ni", 5.71, -14.33, -5.69], ["Ni", 5.71, -14.32, -2.87], ["Ni", 5.74, -11.47, -5.69], ["Ni", 5.78, -11.44, -2.91], ["Ni", 5.73, -11.48, 0.01], ["Ni", 5.76, -11.45, 2.9], ["Ni", 5.72, -8.61, -8.57], ["Ni", 5.63, -8.65, -5.78], ["Ni", 5.71, -8.66, -2.83], ["Ni", 5.72, -8.62, 0.0], ["Ni", 5.75, -8.63, 2.89], ["Ni", 5.75, -8.64, 5.68], ["Ni", 5.7, -5.76, -8.56], ["Ni", 5.71, -5.72, -5.72], ["Ni", 5.79, -5.76, -2.88], ["Ni", 5.72, -5.74, 0.01], ["Ni", 5.73, -5.73, 2.85], ["Ni", 5.72, -2.85, -5.72], ["Ni", 5.75, -2.86, -2.84], ["Ni", 5.72, -2.88, 0.01], ["Ni", 5.74, -2.87, 2.84], ["Ni", 5.75, 0.03, -0.03], ["Ni", 8.62, -14.37, -2.8], ["Ni", 8.55, -11.44, -5.67], ["Ni", 8.61, -11.5, -2.84], ["Ni", 8.61, -11.47, 0.01], ["Ni", 8.57, -11.45, 2.89], ["Ni", 8.59, -8.58, -5.68], ["Ni", 8.59, -8.53, -2.86], ["Ni", 8.61, -8.59, 0.01], ["Ni", 8.57, -8.62, 2.9], ["Ni", 8.58, -8.6, 5.69], ["Ni", 8.62, -5.71, -8.53], ["Ni", 8.61, -5.72, -5.72], ["Ni", 8.6, -5.72, -2.84], ["Ni", 8.6, -5.75, 0.02], ["Ni", 8.59, -5.72, 2.87], ["Ni", 8.64, -2.89, -5.74], ["Ni", 8.6, -2.88, -2.84], ["Ni", 8.6, -2.87, 0.03], ["Ni", 8.6, -2.88, 2.86], ["Ni", 8.58, 0.03, -0.02], ["Ni", 11.47, -14.3, -2.86], ["Ni", 11.47, -11.46, -5.7], ["Ni", 11.47, -11.46, -2.86], ["Ni", 11.46, -11.45, 0.02], ["Ni", 11.46, -11.48, 2.87], ["Ni", 11.47, -8.62, -5.7], ["Ni", 11.49, -8.6, -2.85], ["Ni", 11.46, -8.61, 0.02], ["Ni", 11.48, -8.61, 2.87], ["Ni", 11.48, -8.6, 5.73], ["Ni", 11.44, -5.72, -8.54], ["Ni", 11.45, -5.69, -5.74], ["Ni", 11.48, -5.73, -2.83], ["Ni", 11.48, -5.73, 0.02], ["Ni", 11.47, -5.74, 2.86], ["Ni", 11.47, -5.73, 5.72], ["Ni", 11.46, -2.86, -5.71], ["Ni", 11.47, -2.84, -2.82], ["Ni", 11.46, -2.85, 0.02], ["Ni", 11.46, -2.86, 2.85], ["Ni", 11.46, 0.01, 0.03], ["Ni", 11.47, 0.01, 2.86], ["Ni", 14.33, -14.33, -2.86], ["Ni", 14.32, -11.47, -2.84], ["Ni", 14.32, -11.47, 0.0], ["Ni", 14.36, -11.51, 2.89], ["Ni", 14.32, -8.59, -5.71], ["Ni", 14.33, -8.59, -2.85], ["Ni", 14.33, -8.61, 0.03], ["Ni", 14.33, -8.59, 2.87], ["Ni", 14.33, -8.58, 5.73], ["Ni", 14.31, -5.72, -5.72], ["Ni", 14.31, -5.73, -2.85], ["Ni", 14.33, -5.74, 0.03], ["Ni", 14.33, -5.72, 2.86], ["Ni", 14.33, -5.73, 5.72], ["Ni", 14.33, -2.85, -5.72], ["Ni", 14.35, -2.83, -2.82], ["Ni", 14.36, -2.84, 0.0], ["Ni", 14.34, -2.86, 2.88], ["Ni", 14.32, 0.02, 0.03], ["Ni", 14.33, 0.01, 2.87]]}, "run_times": ["relaxations with the learned potential PET-MAD, and not DFT, 4 runs (212 atoms): 32 to 63 s each on 4 vCPUs (AMD EPYC).", "PBEsol test for moments, in VASP, 4 runs (212 atoms): 1,128 to 2,735 s each on 32 vCPUs (AMD EPYC, Intel Xeon).", "PBEsol relaxation, in VASP, 5 runs (212 atoms): 535 to 3,808 s each on 32 vCPUs (AMD EPYC, Intel Xeon).", "r²SCAN single point with optical matrix elements, in VASP, 6 runs (212 atoms): 2,110 to 4,125 s each on 32 vCPUs (AMD EPYC, Intel Xeon).", "PBEsol single point with optical matrix elements, in VASP, 6 runs (212 atoms): 1,692 to 2,241 s each on 32 vCPUs (AMD EPYC, Intel Xeon).", "LDA single point with optical matrix elements, in VASP, 6 runs (212 atoms): 1,322 to 3,003 s each on 32 vCPUs (AMD EPYC)."]}